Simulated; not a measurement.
{"formula": "CaNiSiO4·H2O", "space_group": "Cc", "property": "effective masses", "method": {"name": "r²SCAN+U without spin–orbit coupling or phonons, as the bare bands' conductivity masses, averaged over each edge's carriers at 300 K", "program": "The DFT code and BoltzTraP2 26.3.1"}, "notes": ["A carrier's mass is the harmonic mean over directions.", "The distance to the next band is the least at one k-point, among the states within 0.1 eV of the edge.", "A density-of-states mass is that of one band with both spins which would hold as many carriers.", "The moments are held in their order, which a real crystal may have lost at 300 K. Another order, even of nearly the same energy, can halve or double a heavy mass.", "Values are capped at 50 mₑ. A heavier mass is only rough, and the interpolation's noise can make it far too light.", "These masses can depend strongly on the U, and with the same U two codes differed by a quarter in one of our tests. Real carriers in such a crystal may hop as small polarons, which are left out.", "Coordinates of k are in the reciprocal axes of the conventional cell.", "The remaining notes are on the crystal's structure and ground state.", "In our tests on oxides of divalent Mn or Ni, the gap in r²SCAN with a U was mostly too narrow, by up to 1.8 eV.", "r²SCAN+U can choose the wrong magnetic order, or give one to a crystal that really has none."], "caution": "Some of these results are doubtful; see the notes after them.", "values": {"electron_mass_mₑ": 20, "electron_masses_by_direction_mₑ": {"at 20° from the normal to the ab plane": 10, "at 20° from a": 20, "along b": "over 50"}, "electron_density_of_states_mass_mₑ": 16, "effective_density_of_conduction_states_at_300_K_per_cm3": 1.5e+21, "conduction_bottom_at": "zone-boundary point k = (0.5, 0.5, −0.5)", "distance_to_the_next_conduction_band_of_its_spin_eV": 0.0, "distance_to_the_conduction_bottom_of_the_other_spin_eV": 0.63, "hole_mass_mₑ": 7.2, "hole_masses_by_direction_mₑ": {"at 7° from the normal to the ab plane": 3.6, "at 7° from a": 7.7, "along b": "over 50"}, "hole_density_of_states_mass_mₑ": 7.6, "effective_density_of_valence_states_at_300_K_per_cm3": 5.3e+20, "valence_top_at": "Γ", "distance_to_the_next_valence_band_of_its_spin_eV": 0.06, "distance_to_the_valence_top_of_the_other_spin_eV": 0.02}, "structure": {"cell": {"a": 5.07, "b": 15.717, "c": 5.412, "beta": 100.28}, "sites": [["Ca", "4a", 0, 0.0754, 0], ["Ni", "4a", 0.1408, 0.2485, 0.3735], ["H", "4a", 0.2978, 0.0812, 0.5722], ["H", "4a", 0.4713, 0.0125, 0.7505], ["Si", "4a", 0.1666, 0.3626, 0.8819], ["O", "4a", 0.2544, 0.4581, 0.8185], ["O", "4a", 0.288, 0.3345, 0.1689], ["O", "4a", 0.2905, 0.0408, 0.7111], ["O", "4a", 0.3049, 0.3003, 0.6907], ["O", "4a", 0.3402, 0.145, 0.3202]], "relaxed_in": "r²SCAN+U (U = 2.4 eV on Ni)", "starting_structure": "a calculated one from the Open Quantum Materials Database"}, "ground_state": {"method": "r²SCAN+U", "program": "dft", "energy_above_hull_meV_per_atom": 44, "magnetic_order": "ferromagnetic", "kind_of_order_is_decided_in_this_method": false}, "notes_on_the_results": {"notes": ["Electrons, whose edge lies at the zone-boundary point k = (0.5, 0.5, −0.5): 10.2 mₑ at 20° from the normal to the ab plane, 20.0 at 20° from a and 300 along b, with a harmonic mean of 19.9. Their density-of-states mass, that of one band with both spins which would hold as many carriers as all their valleys do, is 15.5 mₑ. At the edge's own wavevector, the next band of its spin lies 0.10 eV higher. Among the states within 0.1 eV of the edge, that vertical distance falls to zero. The other spin's edge lies about 0.63 eV higher.", "Holes, whose edge lies at Γ: 3.59 mₑ at 7° from the normal to the ab plane, 7.72 at 7° from a and 100 along b, with a harmonic mean of 7.18. Their density-of-states mass, that of one band with both spins which would hold as many carriers as all their valleys do, is 7.63 mₑ. At the edge's own wavevector, the next band of its spin lies 0.35 eV lower. Among the states within 0.1 eV of the edge, that vertical distance falls to about 0.06 eV. The other spin's edge lies about 0.02 eV lower.", "HSE06 puts the valence top near k = (0.05, 0, 0.16), so the holes' masses may differ from these.", "The remaining notes are on the crystal's structure and ground state.", "The magnetic order is undecided, since the lowest states are too close to rank with confidence."], "on_the_method": {"known_error": "We have no test on magnets or on bands as narrow as its electrons' and holes', whose masses depend strongly on the functional and the U, and whose real carriers often hop as small polarons."}}, "run_times": {"this_property": ["r²SCAN+U single point with band energies, 7 runs (20 atoms, 240 k-points, spin-polarised): from 28 s (bands at 14 k-points) to 1.8 min (bands at 320 k-points) on 16 vCPUs (Intel Xeon), summing to 8.1 min.", "BoltzTraP2, band interpolation and Boltzmann transport (20 atoms, 11 bands, 611 irreducible k-points): 30 s on 4 vCPUs (Intel Xeon).", "Together these used 2.2 vCPU-hours."]}}